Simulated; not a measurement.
{"formula": "Ti2Rh3", "space_group": "I4/mmm", "property": "relaxed structure and formation energy", "method": {"name": "r²SCAN", "program": "dft", "known_error": "On alloys and other crystals with few anions or none in our tests, it missed measured formation enthalpies by 0.05 eV per atom and volumes by 1.5% on average. Its competing phases and elements may have used any of our builds. Put on one zero, their energies agreed within 0.13 meV per atom in nine of ten, but about one magnetic run in fifty ended in another state."}, "notes": ["A learned potential took the relaxation's first steps, and DFT finished it. No distortion of lower symmetry was looked for, except any that an order of spins or orbitals brings, so the crystal may be unstable against one.", "The hull is built from a list of measured and predicted phases of these elements, in the same method. Most of those were relaxed by a learned potential and then loosely by DFT, which in a few left the potential's cell as it was.", "In our tests the cohesive energies of 22 transition metals missed by 0.4 eV per atom on average, and a compound carries its elements' errors in proportion.", "The states at the Fermi level are averaged over about 0.1 eV.", "A label such as Rh1 counts that element's sites, in the structure's order.", "The formation energy is relative to ω-Ti (lower in r²SCAN than its usual form) and fcc Rh.", "Our list of phases has no other structure of this formula, so none was compared."], "values": {"formation_energy_eV_per_atom": -0.758, "energy_above_hull_meV_per_atom": 81, "cohesive_energy_eV_per_atom": 5.9, "band_gap_eV": 0.0, "states_at_fermi_level_per_eV_per_atom": 0.75, "unenhanced_sommerfeld_coefficient_mJ_per_K2_per_mol_of_atoms": 1.76, "density_g_per_cm3": 9.16, "volume_Å3_per_atom": 14.66, "magnetic_order": "none", "dimensions_of_bonding": 3, "is_polar": false, "nearest_neighbours_Å": {"Ti–Rh": 2.52}, "neighbours": {"Ti": "9 Rh (4 at 2.52, 4 at 2.73 and 1 at 3.11 Å) and 5 Ti (4 at 3.11 and 1 at 3.23 Å)", "Rh1": "8 Ti at 2.73 Å and 6 Rh (2 at 2.84 and 4 at 3.11 Å)", "Rh2": "5 Ti (4 at 2.52 and 1 at 3.11 Å) and 9 Rh (1 at 2.84, 4 at 2.90 and 4 at 3.11 Å)"}, "lowest_mixture_of_other_formulas": [{"formula": "Ti3Rh5", "space_group": "Pbam", "share_of_atoms": 0.533, "formation_energy_eV_per_atom": -0.838, "structure_is_from": "the Materials Project"}, {"formula": "Ti3Rh4", "space_group": "P-1", "share_of_atoms": 0.467, "formation_energy_eV_per_atom": -0.841, "structure_is_from": "our own calculations"}], "energy_above_that_mixture_meV_per_atom": 81}, "structure": {"cell": {"a": 3.114, "c": 15.12}, "sites": [["Ti", "4e", 0, 0, 0.3931], ["Rh", "2a", 0, 0, 0], ["Rh", "4e", 0, 0, 0.1876]], "relaxed_in": "r²SCAN", "before_relaxation": {"source": "a calculated one from the Alexandria database", "space_group": "I4/mmm", "cell": {"a": 3.144, "c": 15.145}, "sites": [["Ti", "4e", 0, 0, 0.3935], ["Rh", "2a", 0, 0, 0], ["Rh", "4e", 0, 0, 0.1878]]}}, "notes_on_the_results": {"notes": ["No lower state came from starting with parallel or opposed spins. The first, coarse run had moments, which died in the relaxation."]}, "run_times": {"relaxation_and_ground_state": ["The learned potential PET-MAD, first guess at the structure, which DFT may not use (5 atoms): 10 s on 4 vCPUs (Intel Xeon).", "r²SCAN single point, 11 runs: from 6 s (5 atoms, 128 k-points, spin-polarised) to 15 s (10 atoms, 256 k-points, spin-polarised, light settings) on 4 vCPUs, summing to 1.7 min.", "r²SCAN relaxation, 2 runs (5 atoms, 576 k-points, spin-polarised, 5 steps): 13 to 37 s each on 4 vCPUs (Intel Xeon).", "r²SCAN single point with band energies (5 atoms, 675 k-points, bands at 255 k-points): 9 s on 4 vCPUs (AMD EPYC).", "Together these used 11 vCPU-minutes."]}}